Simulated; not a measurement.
{"formula": "CsCl", "space_group": "Pm-3m", "property": "an insulator's gap by self-consistent GW, the same whatever the starting functional", "method": {"name": "QSGW, starting from the crystal as relaxed in r²SCAN+rVV10", "program": "VASP 6.6.1; our DFT code", "as_run": ["QSGW, by VASP on top of our DFT code's G₀W₀, on the structure that r²SCAN+rVV10 relaxed in our DFT code, without spin–orbit coupling or phonons. Starting from HSE06, the levels and orbitals are iterated in both G and the screening."], "by_quantity": ["band gap, least direct gap: QSGW"], "in_general": "Quasiparticle self-consistent GW iterates the levels and orbitals until they reproduce themselves, so it doesn't depend on the starting functional. Its screening lacks the attraction between electrons and holes and is too weak, so its gaps were 0.55 eV wider than measured ones on average over 154 crystals (Großmann and colleagues, 2025). Spin–orbit coupling and phonons, which both narrow gaps, are left out. Our DFT code calculates the first step and VASP the further cycles. Our own scripts extrapolate the first step in plane waves and k-points, add the cycles' change, corrected for their coarse mesh, and interpolate onto denser bands."}, "notes": ["QSGW, by VASP on top of our DFT code's G₀W₀, on the structure that r²SCAN+rVV10 relaxed in our DFT code, without spin–orbit coupling or phonons. Starting from HSE06, the levels and orbitals are iterated in both G and the screening."], "values": {"band_gap_by_QSGW_in_eV": 9.45, "least_direct_gap_by_QSGW_in_eV": 9.45}, "structure": {"cell": {"a": 4.085}, "sites": [["Cs", "1a", 0, 0, 0], ["Cl", "1b", 0.5, 0.5, 0.5]], "relaxed_in": "r²SCAN+rVV10", "starting_structure": "a measured one from the Crystallography Open Database"}, "notes_on_the_results": {"notes": ["Band gap by QSGW: 9.45 eV, direct, at Γ.", "Between the two edge states HSE06 gives a gap of 6.73 eV, one step of GW from it gives 8.58 and QSGW gives 9.45."], "on_the_method": {"caveats": ["The numerical error is about ±0.10 eV, its largest part from the cycles' k-mesh."], "uncertainty_of_the_calculation": {"band gap": "0.1 eV"}}}, "run_times": {"this_calculation": ["Our DFT code, G₀W₀@HSE06 quasiparticle energies with their ground state, 2 runs (2 atoms, 163 bands, 100 eV screening cutoff): 17 s (32 k-points) and 3.4 min (128 k-points) on 4 vCPUs (Intel Xeon).", "Our DFT code, G₀W₀@r²SCAN quasiparticle energies with their ground state, 3 runs (2 atoms, 2×2×2 k-mesh): from 7 s (163 bands, 100 eV screening cutoff) to 7.4 min (1,246 bands, 400 eV screening cutoff) on 4 vCPUs (Intel Xeon), summing to 9.0 min.", "Our DFT code, G₀W₀@r²SCAN quasiparticle energies with their ground state (2 atoms, 2×2×2 k-mesh, 2,283 bands, 600 eV screening cutoff): 4.5 min on 16 vCPUs (Intel Xeon).", "Our DFT code, r²SCAN+rVV10 single point with band energies (2 atoms, 128 k-points, bands at 10 k-points): 2 s on 4 vCPUs (Intel Xeon)."]}}